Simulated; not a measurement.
{"formula": "RbSr2SbO5", "space_group": "Immm", "property": "refractive index and optical absorption", "method": {"name": "r²SCAN by independent particles, moved to HSE06's gap, without excitons, local fields, phonons or spin–orbit coupling", "program": "dft", "known_error": "In our tests on 54 crystals with direct gaps over 1.2 eV, it missed the refractive index measured below the gap by 3% on average, while Abbe numbers were about a quarter too high, and absorption near the edge was often only half the measured."}, "notes": ["If p, d or f levels of Sb form a band edge, spin–orbit coupling mixes them, which can brighten a weak or forbidden transition, though not one that parity forbids, and can shrink the spread between polarisations.", "The remaining notes are on the crystal's structure and ground state.", "The gap in r²SCAN is typically 20 to 30% too narrow, by our tests."], "values": {"refractive_index_at_long_wavelengths": 1.8, "electronic_permittivity": 3.25, "refractive_index_at_589_nm": 1.83, "refractive_index_at_589_nm_by_polarisation": {"along a": 1.82, "along b": 1.81, "along c": 1.85}, "birefringence_at_long_wavelengths": 0.042, "birefringence_at_589_nm": 0.043, "abbe_number": 42, "onset_of_direct_absorption_at_1_per_μm_eV": 4.99, "onset_above_band_gap_eV": 0.74, "onset_of_direct_absorption_at_10_per_μm_eV": 5.62, "direct_absorption_at_589_nm_per_μm": 0, "efficiency_of_an_ideal_solar_cell_0.5_μm_thick_by_direct_absorption_percent": 0.0}, "structure": {"cell": {"a": 4.056, "b": 6.274, "c": 11.362}, "sites": [["Rb", "2a", 0, 0, 0], ["Sr", "4j", 0.5, 0, 0.2752], ["Sb", "2c", 0.5, 0.5, 0], ["O", "2d", 0.5, 0, 0.5], ["O", "8l", 0, 0.214, 0.3703]], "relaxed_in": "r²SCAN", "starting_structure": "a guess, made by putting other elements into another crystal's structure, and relaxing or resizing it with learned potentials"}, "ground_state": {"method": "r²SCAN", "program": "dft", "energy_above_hull_meV_per_atom": 0, "magnetic_order": "none"}, "notes_on_the_results": {"notes": ["Every transition is moved up by 1.02 eV, which makes the least direct gap 4.33 eV, as in HSE06. The band gap in HSE06 is 4.25 eV, and without phonons nothing is absorbed between the two.", "The transition across r²SCAN's least direct gap, at Γ, is forbidden or nearly so: its Kane energy 2|p|²/m is under 0.01 eV. The first transition at that point whose mean Kane energy is 1 eV or more lies 0.85 eV higher.", "Direct absorption that is under 1 per μm, but can still matter in a thick piece, begins at the least direct gap of 4.33 eV.", "Some polarisation reaches 1 per μm at 4.70 eV, and at 5.33 eV all of them do, a spread of 0.63 eV. By axis, it is first reached at 5.17 eV along a, 4.70 eV along b and 5.33 eV along c.", "Up to 11 eV, the mean ε₂, smoothed by 0.1 eV, has peaks of 2.1 at 6.3 eV and 5.2 at 9.3 eV.", "The onsets share the error of HSE06's gap. In our tests on crystals other than halides to which it gave 4 to 6 eV, HSE06 missed 14 measured band gaps by 0.4 eV on average, nearly always too narrow, and 28 edges of absorption by as much, either way."]}, "run_times": {"this_property": ["HSE06 single point with band energies (9 atoms, 45 k-points, bands at 6 k-points): 11 s on 16 vCPUs (Intel Xeon).", "r²SCAN single point with independent-particle optics (9 atoms, 120 k-points, 60-point k-mesh for the optics, 78 bands, k·p interpolation between the k-points): 39 s on 4 vCPUs (Intel Xeon).", "r²SCAN single point with independent-particle optics (9 atoms, 120 k-points, 1 k-point for the optics, 26 empty bands): 12 s on 4 vCPUs (Intel Xeon).", "Together these used 6.3 vCPU-minutes."]}}